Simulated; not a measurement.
{"formula": "Sr2LaYS4", "space_group": "P2/m", "property": "optical response and colour of a metal", "method": {"name": "r²SCAN+rVV10", "program": "dft", "known_error": "In our tests on 21 metals, its reflectance near 633 nm missed the measured one by 4 percentage points in the median, but by 19 to 28 in copper, TiN and AuAl₂, and in an earlier test by 38 in VN."}, "notes": ["The spectrum is that of independent particles, without local fields or spin–orbit coupling. The free electrons' damping isn't calculated, but taken as 0.1 eV. The transitions between bands are smeared by 0.1 eV, and their lifetimes, which would smooth peaks and dips, are left out.", "A reflectance is a flat surface's at normal incidence, and the colour is that of its mirror reflection in daylight. They and ε are means over polarisations. The film is free-standing and has that mean ε, and the sunlight is AM1.5G. The sphere is far smaller than the wavelength, and a value for a range is a mean over photon energy. The dip is the lowest clear local minimum from 390 to 750 nm, and its place is only rough.", "r²SCAN+rVV10 misplaces the f levels of La, so the transitions from or to them are unreliable.", "The lowest plasmon is taken as the first energy at which ε₁ rises through zero with an ε₂ under 2, or under 5 if that zero is sharp. The strongest peak of energy loss can lie far higher."], "values": {"unscreened_plasma_energy_of_free_electrons_eV": 4.18, "least_unscreened_plasma_energy_over_polarisations_eV": 3.66, "polarisation_of_plasmon_and_onset": "in the direction in which the crystal conducts best", "lowest_plasmon_eV": 2.07, "interband_onset_eV": null, "width_of_clear_window_above_plasmon_eV": 1.77, "reflectance_percent": {"450 nm": 6, "550 nm": 9, "633 nm": 17, "650 nm": 22}, "permittivity_at_633_nm": {"ε1": 0.1, "ε2": 1.3}, "dip_in_reflectance": {"wavelength_nm": 470, "reflectance_percent": 6}, "interband_ε2": {"0.5 eV": 2.0, "0.75 eV": 6.0, "1 eV": 4.4, "1.25 eV": 1.9, "1.5 eV": 1.0, "2 eV": 1.0, "3 eV": 0.66, "5 eV": 3.4}, "colour_CIELAB": {"L*": 38, "a*": 10, "b*": 13, "C*": 16}, "sunlight_absorbed_by_an_opaque_piece_percent": 53, "daylight_through_a_10_nm_film_percent": 85, "width_of_hyperbolic_range_eV": 0.0, "absorption_of_a_small_sphere_in_water_um2_per_um3": {"400 to 700 nm": 13, "700 to 1350 nm": 37}, "mean_interband_ε2_from_800_to_2500_nm": 3.3}, "structure": {"cell": {"a": 7.109, "b": 4.095, "c": 7.211, "beta": 109.11}, "sites": [["Sr", "1a", 0, 0, 0], ["Sr", "1e", 0.5, 0.5, 0], ["La", "1f", 0, 0.5, 0.5], ["Y", "1g", 0.5, 0, 0.5], ["S", "2m", 0.2574, 0, 0.7411], ["S", "2n", 0.2646, 0.5, 0.2656]], "relaxed_in": "r²SCAN+rVV10", "starting_structure": "a calculated one from the Alexandria database"}, "ground_state": {"method": "r²SCAN+rVV10", "program": "dft", "energy_above_hull_meV_per_atom": 53, "magnetic_order": "none"}, "notes_on_the_results": {"notes": ["The free electrons' plasma energy is 4.18 eV (4.5 at 4° from a, 4.4 along b and 3.7 nearly perpendicular to the ab plane). The plasmon is given for light polarised in the direction in which the crystal conducts best. With the transitions between bands, the lowest plasmon lies at 2.07 eV, where that polarisation's ε₁ rises through zero and ε₂, with the free electrons' part, is 1.2.", "Up to 8 eV, the mean ε₂ of the transitions between bands has local peaks of 6.6 at 0.8 eV and 1.6 at 2.3 eV. For light polarised in the direction in which the crystal conducts best, the ε₂ of the transitions between bands is already over 1 at 0.3 eV, the lowest energy that is looked at, so no onset is given. But it falls under 1 higher up. Counting only energies below 5 eV, it stays there longest from 2.07 eV, and that stretch ends at 3.84 eV. It stays under 1 from the plasmon up to 3.84 eV, which is a clear window of 1.77 eV.", "At 633 nm, by axis, ε is −0.56 + 1.4i at 3° from a, 0.17 + 1.4i along b and 0.69 + 0.97i nearly perpendicular to the ab plane. Depending on the polarisation, the reflectance runs from 6 to 29%, a contrast of 23 points.", "Between 0.5 and 5 eV, a small sphere of it in water absorbs with its most prominent peak at 1.55 eV, where its cross-section for each volume is 121 μm² per μm³ and ε is −3.5 + 1.1i. The sphere's plasmon needs ε₁ near −3.5 and a small ε₂.", "From 7.64 eV to 8 eV, the highest that is looked at, ε₁ is negative for one polarisation and positive for another, and that is the widest of several such stretches. But to count as hyperbolic it has to be larger in size than ε₂ in both, and no such range is 0.05 eV wide. Within that stretch it comes nearest at 7.99 eV, where ε is −0.46 + 5.9i along b and 0.83 + 6.8i nearly perpendicular to the ab plane."]}, "run_times": {"this_property": ["r²SCAN+rVV10 single point with independent-particle optics (8 atoms, 324 k-points, 117 bands, k·p interpolation between the k-points): 51 s on 16 vCPUs (AMD EPYC)."]}}